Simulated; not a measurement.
{"formula": "Ca2Cu17", "space_group": "R-3m", "property": "plasma frequency and Fermi velocity", "method": {"name": "r²SCAN", "program": "The DFT code and BoltzTraP2 26.3.1", "known_error": "In our tests on 28 metals, its plasma frequencies missed the measured ones by 13% in the median and were mostly too high, most of all in the magnets Fe and FeSn, at 1.7 and 2.6 times the measured."}, "notes": ["BoltzTraP2 interpolated the bands from 4879 irreducible k-points. The sums over the Fermi surface are at 300 K, without spin–orbit coupling. The plasma frequency is Drude's, unscreened. All electrons are taken to have one mean free path λ, which isn't calculated. Correlations that make electrons heavier are left out."], "values": {"plasma_frequency_eV": 5.17, "rms_fermi_velocity_1e5_m_per_s": 6.71, "resistivity_times_mean_free_path_1e-16_ohm_m2": 13.2, "lowest_plasma_frequency_eV": 4.94, "highest_plasma_frequency_eV": 5.6, "resistivity_times_mean_free_path_along_best_axis_1e-16_ohm_m2": 12.0, "resistivity_times_mean_free_path_along_worst_axis_1e-16_ohm_m2": 13.9}, "structure": {"cell": {"a": 8.489, "c": 12.345}, "sites": [["Ca", "6c", 0, 0, 0.3425], ["Cu", "6c", 0, 0, 0.097], ["Cu", "9d", 0.5, 0, 0.5], ["Cu", "18f", 0.2933, 0, 0], ["Cu", "18h", 0.1646, 0.8354, 0.1782]], "relaxed_in": "r²SCAN", "starting_structure": "a calculated one from the Alexandria database"}, "ground_state": {"method": "r²SCAN", "program": "dft", "energy_above_hull_meV_per_atom": 12, "magnetic_order": "none"}, "notes_on_the_results": {"notes": ["The plasma frequency is 4.94 eV in the ab plane and 5.60 along c, with a root mean square of 5.17. On their own k-mesh, these sums have 0.31 states per eV and atom at the Fermi level.", "The resistivity times λ is 13.9 × 10⁻¹⁶ Ω m² in the ab plane and 12.0 along c, with a harmonic mean of 13.2."]}, "run_times": {"this_property": ["r²SCAN single point with band energies, 25 runs (19 atoms, 196 k-points): from 24 s (bands at 50 k-points) to 2.8 min (bands at 320 k-points) on 16 vCPUs (Intel Xeon), summing to 40 min.", "BoltzTraP2, band interpolation and Boltzmann transport, 5 runs (19 atoms, 7 bands): from 4 s (50 irreducible k-points) to 38 s (1,794 irreducible k-points) on 4 vCPUs, summing to 73 s.", "BoltzTraP2, band interpolation and Boltzmann transport (19 atoms, 7 bands, 4,879 irreducible k-points): 83 s on 32 vCPUs (Intel Xeon).", "Together these used 11 vCPU-hours."]}}